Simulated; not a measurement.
{"formula": "MnIn2Cl4", "space_group": "Pbam", "property": "orbital make-up of the electronic states", "method": {"name": "r²SCAN+U+rVV10 (U = 1.7 eV on Mn), with Löwdin's projections of the states", "program": "our DFT code", "known_error": "In our tests on eleven compounds of Cr to Ni, VASP's U, which acts on other orbitals than our DFT code's, gave the d states 1 to 9 points more of the valence edge, in one made the lowest empty state another band's, and moved the d states' centre up by up to 0.4 eV and the anion's p down by up to 0.6 in the five where those were compared, while another choice of orbitals often changes a share by 10 to 60% of itself."}, "notes": ["Our DFT code projects the states on free atoms' orbitals, made orthogonal by Löwdin's method, and our own script averages over energy, so counts and shares are approximate.", "A shell's centre is the mean energy of the middle 80% of its filled states, over all its element's atoms, and its marks are the means around their 10% and 90% points. Its count includes its share of the bonds, so a formally empty shell has one too.", "Energies are from the valence-band top, and states are counted down to −12 eV, or −17 for In 5s, In 5p and Cl 3p. A shell may have gaps between its marks, so its centre is a mean and needn't be a level. Weight in a distant band can pull a mark far out, and the centre too.", "The U lowers the filled states of the shell that it acts on and raises the empty ones, so these figures depend on its size.", "The shares of the highest filled and the lowest empty state are means over any states that are degenerate with them. Those within 0.3 eV can differ, since a flatter band nearby can outweigh that state.", "The rest of the states lies in shells that aren't named, such as most elements' outer s, or in no orbital, as between the atoms. Most metals' empty p shells aren't projected on, so their neighbours' counts and shares take in part of that weight.", "These states are calculated without spin–orbit coupling, which would split In 5p.", "The remaining notes are on the crystal's structure and ground state.", "In our tests on five chlorides and bromides, the gap in r²SCAN with a U was up to 1.5 eV too narrow.", "r²SCAN+U+rVV10 can choose the wrong magnetic order, or give one to a crystal that really has none."], "values": {"filled_shells": {"Mn 3d": {"electrons_per_atom": 5.2, "centre_eV": -3.72, "lower_mark_eV": -5.1, "upper_mark_eV": -1.5}, "In 5s": {"electrons_per_atom": 1.8, "centre_eV": -2.65, "lower_mark_eV": -5.5, "upper_mark_eV": -0.7}, "In 5p": {"electrons_per_atom": 0.9, "centre_eV": null, "lower_mark_eV": null, "upper_mark_eV": -1.2}, "Cl 3p": {"electrons_per_atom": 5.5, "centre_eV": -3.45, "lower_mark_eV": -5.1, "upper_mark_eV": -1.7}}, "shares_within_0.3_eV_of_the_valence_band_top_percent": {"In 5s": 66, "Cl 3p": 26, "In 5p": 5, "Mn 3d": 3, "the rest": 1}, "shares_within_0.3_eV_of_the_conduction_band_bottom_percent": {"In 5p": 80, "Cl 3p": 8, "In 5s": 2, "Mn 3d": 1, "the rest": 9}, "shares_of_the_highest_filled_state_percent": {"In 5s": 68, "Cl 3p": 26, "Mn 3d": 3, "In 5p": 1, "the rest": 1}, "shares_of_the_lowest_empty_state_percent": {"In 5p": 82, "Cl 3p": 8, "Mn 3d": 1, "the rest": 9}}, "structure": {"cell": {"a": 8.559, "b": 11.319, "c": 3.797}, "sites": [["Mn", "2a", 0, 0, 0], ["In", "4h", 0.0699, 0.332, 0.5], ["Cl", "4g", 0.1451, 0.8083, 0], ["Cl", "4h", 0.1713, 0.0808, 0.5]], "relaxed_in": "r²SCAN+U+rVV10 (U = 1.7 eV on Mn)", "starting_structure": "a calculated one from the Alexandria database"}, "ground_state": {"method": "r²SCAN+U+rVV10", "program": "our DFT code", "energy_above_hull_meV_per_atom": 8, "magnetic_order": "antiferromagnetic"}, "notes_on_the_results": {"notes": ["Part of In 5p lies far down, among the s bands, which pull its lower mark down to −15.7 eV, and can pull its centre too, which comes out at −5.40 eV, so neither is given as a value."]}, "run_times": {"this_property": ["Our DFT code, r²SCAN+U+rVV10 single point with density of states (14 atoms, 63 k-points, 525-point k-mesh for the density of states, spin-polarised): 1.9 min on 16 vCPUs (Intel Xeon)."]}}